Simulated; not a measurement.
{"formula": "FrPH2", "space_group": "Pmmn", "property": "refractive index and optical absorption", "method": {"name": "r²SCAN+rVV10 by independent particles, moved to HSE06's gap, without excitons, local fields, phonons or spin–orbit coupling", "program": "dft", "known_error": "In our tests on 54 crystals with direct gaps over 1.2 eV, it missed the refractive index measured below the gap by 3% on average, while Abbe numbers were about a quarter too high, and absorption near the edge was often only half the measured."}, "notes": ["The onsets share the error of HSE06's gap. In our tests on 150 semiconductors to which it gave 1 to 4 eV, HSE06 missed the measured gap by 0.3 eV on average, and was up to about 1 eV too narrow in ionic ones.", "The remaining notes are on the crystal's structure and ground state.", "Nearly all the compounds of Fr from which the hull is built are copies of like elements' compounds, so a missing competing phase is likelier than usual.", "The gap in r²SCAN+rVV10 is typically 20 to 30% too narrow, by our tests."], "structure": {"origin_choice": 2, "cell": {"a": 4.648, "b": 6.041, "c": 7.696}, "sites": [["Fr", "2a", 0.25, 0.25, 0.2324], ["P", "2a", 0.25, 0.25, 0.7501], ["H", "4f", 0.0267, 0.25, 0.6227]], "relaxed_in": "r²SCAN+rVV10", "starting_structure": "a guess, made by putting other elements into another crystal's structure, with its cell estimated from like compounds, by learned potentials and a fit to DFT's volumes"}, "values": {"refractive_index_at_long_wavelengths": 1.82, "electronic_permittivity": 3.31, "refractive_index_at_589_nm": 1.91, "refractive_index_at_589_nm_by_polarisation": {"along a": 1.84, "along b": 2.03, "along c": 1.85}, "birefringence_at_long_wavelengths": 0.114, "birefringence_at_589_nm": 0.195, "abbe_number": null, "onset_of_direct_absorption_at_1_per_μm_eV": 2.62, "onset_above_band_gap_eV": 0.04, "onset_of_direct_absorption_at_10_per_μm_eV": 3.78, "direct_absorption_at_589_nm_per_μm": 0, "efficiency_of_an_ideal_solar_cell_0.5_μm_thick_by_direct_absorption_percent": 9.8}, "ground_state": {"method": "r²SCAN+rVV10", "program": "dft", "energy_above_hull_meV_per_atom": 0, "magnetic_order": "none"}, "notes_on_the_results": {"notes": ["Every transition is moved up by 0.53 eV, which makes the least direct gap 2.58 eV, as in HSE06. That is also its band gap.", "The transition across r²SCAN+rVV10's least direct gap, at Γ, is allowed: its Kane energy 2|p|²/m is 2.10 eV, as a mean over polarisations (0.00 along a, 6.3 along b and 0.00 along c).", "Some polarisation reaches 1 per μm at 2.58 eV, and at 3.09 eV all of them do, a spread of 0.51 eV. By axis, it is first reached at 3.09 eV along a, 2.58 eV along b and 2.77 eV along c.", "Up to 10 eV, the mean ε₂, smoothed by 0.1 eV, has peaks of 3.8 at 6.5 eV and 3.5 at 8.7 eV.", "The mean index rises by 0.1200 from 656 to 486 nm, for an Abbe number of 7.6, which doesn't count, since the crystal absorbs at or near those wavelengths.", "Sunlight (AM1.5G) offers 5.3 mA/cm² above the band gap of 2.58 eV, of which a film 500 nm thick on a mirror, with no reflection at its front, absorbs 4.7. With only the radiative loss of a perfect absorber with that gap, a film's efficiency would be 9.8%."]}, "run_times": {"this_property": ["HSE06 single point with band energies (8 atoms, 54 k-points, bands at 4 k-points): 12 s on 16 vCPUs (Intel Xeon).", "r²SCAN+rVV10 single point with independent-particle optics, 2 runs (8 atoms, 72 k-points): 24 s (1 k-point for the optics, 15 empty bands) and 2.3 min (40 empty bands, k·p interpolation between the k-points) on 4 vCPUs (Intel Xeon).", "Together these used 14 vCPU-minutes."]}}